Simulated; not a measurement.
{"formula": "Ag2HgSnSe4", "space_group": "Pmn2_1", "property": "point defect", "of": {"defect": "Al on Sn's site"}, "method": {"name": "r²SCAN+rVV10 supercell at one k-point, searched from several starting structures in PBEsol, corrected for its size, and set against HSE06's band edges, with the energies of the states that are stable or nearly so from a larger supercell of 96 atoms", "program": "VASP 6.6.1, with our DFT code for the band edges and the permittivity, and pydefect 0.10.1 for the correction", "known_error": "Twenty-four acceptors' levels were 0.26 eV from measured ones on average, and mostly too deep; formation energies were 0.5 eV off for Schottky and Frenkel pairs, nearly all in halides, and a like calculation of neutral oxygen vacancies was 0.8 eV off; those tests had no larger supercell and no host whose gap r²SCAN closes."}, "notes": ["Charges from +1 to −1 were calculated, in a supercell of 48 atoms whose images lie 10.3 Å apart. There, at one mean-value k-point, away from Γ, VASP relaxed 16 defect structures with PBEsol, and then, with r²SCAN+rVV10, the best at each charge that the defect held. A relaxation stops, often at its first step in the second functional, once it is predicted to gain under 4 meV more in the first or 8 meV in the second, and that gain is counted. One that runs out of steps may have up to 50 meV left. The size correction (after Kumagai and Oba) uses a static permittivity taken as 12.4 to 16.6 by axis. In our DFT code's perturbation theory with r²SCAN a polar vibration is too near zero in frequency to fix the permittivity, and that vibration is taken as real and very soft. That functional gives this crystal next to no gap, so the permittivity is a rough one, from a coarse k-mesh that avoids the points of high symmetry.", "The remaining notes are on the crystal's structure and ground state.", "r²SCAN+rVV10 puts Cu's and Ag's filled d levels too high, so such a compound's gap is typically 0.6 to 1.1 eV too narrow, and can close."], "caution": "Some of these results are doubtful; see the notes after them.", "structure": {"cell": {"a": 8.386, "b": 7.45, "c": 7.073}, "sites": [["Ag", "4b", 0.2438, 0.1794, 0], ["Hg", "2a", 0, 0.3518, 0.4695], ["Sn", "2a", 0, 0.6678, 0.9791], ["Se", "2a", 0, 0.3489, 0.8529], ["Se", "2a", 0, 0.6828, 0.3408], ["Se", "4b", 0.2554, 0.1562, 0.3665]], "relaxed_in": "r²SCAN+rVV10", "starting_structure": "a measured one from the Crystallography Open Database"}, "values": {"host_band_gap_eV": 0.43, "stable_charges": [0, -1], "further_charges_may_be_stable": true, "transition_levels": [{"charges": "0/-1", "above_valence_band_eV": null, "below_conduction_band_eV": null}], "formation_energy_with_fermi_level_at_valence_band_top_eV": {"+1": 1.13, "0": null, "-1": 0.64}, "formation_energy_with_fermi_level_in_mid_gap_eV": 0.42, "growth_for_these_energies": {"favours_the_defect": "most", "chemical_potentials_from_elements_at_0_K_eV": {"Al": -2.58, "Sn": -1.24}, "in_equilibrium_with": ["the phases into which the crystal would decompose, in its place", "solid SnSe₂ from the Materials Project", "solid Ag₈SnSe₆ from the Materials Project", "solid AgSe₂ (structure by analogy)", "solid AgAlSe₂ from the Materials Project"]}}, "ground_state": {"method": "r²SCAN+rVV10", "program": "our DFT code", "energy_above_hull_meV_per_atom": 14, "magnetic_order": "none"}, "notes_on_the_results": {"notes": ["Aligned by the mean electrostatic potential, HSE06's valence-band top lies 0.30 eV below r²SCAN+rVV10's, and its conduction-band bottom 0.09 eV above r²SCAN+rVV10's, whose gap is 0.04 eV with the supercell's settings. Since its bands meet or nearly do, r²SCAN+rVV10's edges needn't be the same states as HSE06's, so whatever rests on them is rough. Spin–orbit coupling is left out, and may narrow that gap by up to a few tenths of an eV. Unless it is said below, a deep level stays put while those edges move, so its depth changes by that edge's shift.", "With r²SCAN+rVV10, VASP also relaxed the states that are stable or nearly so in a larger supercell, of 96 atoms whose images lie 13.3 Å apart, and corrected them likewise. That changed their energies by −0.01 eV at −1. The results include those changes, while the structures and any other state's energy are the first cell's. Counting from the valence-band top, the first cell alone gave (0/−1) not settled.", "The level (0/−1) isn't settled: at a charge of 0, no state was found that holds its hole, but with a calculated band mass of 5.7 free-electron masses that would be bound too tightly for a hydrogen-like model. It isn't known whether the defect can turn positive.", "At a charge of −1, it has 4 Se at 2.38 to 2.41 Å, where Sn had 4 Se at 2.56 Å.", "At a charge of +1 it or the atoms near it can rearrange, but the best such structure that was found misses being stable by 0.65 eV where it comes nearest: it has 4 Se at 2.31 to 2.42 Å, where Sn had 4 Se at 2.56 Å, and lies 0.3 Å off the site, and 2 Se atoms have moved 0.7 to 0.9 Å off their sites, and two Se have formed a bond of 2.50 Å.", "These energies put the crystal 14 meV per atom above its competing phases of other formulas, which is within the functional's error, so it is taken as level with them, which narrows the chemical potentials' range or fixes them.", "These further numbers aren't settled. With a calculated band mass of 5.7 free-electron masses, a hydrogen-like model would bind the hole at a charge of 0 by roughly 0.36 eV, though it doesn't hold for so tight an orbit.", "These numbers aren't settled, and are only for information. With the Fermi level at the valence-band top, the formation energy came out at 0.48 eV or less at a charge of 0. A bound isn't a run's energy, but that of the next charge with a weakly bound carrier added.", "With so narrow a gap in r²SCAN the bands are far from parabolic, so the band mass is rough, and so is a shallow level's depth. Only the nearest neighbours are listed, so longer bonds may be left out."]}, "run_times": {"this_property": ["Our DFT code, r²SCAN single point, 2 runs (16 atoms): 23 s (24 k-points) and 72 s (200 k-points) on 4 vCPUs (Intel Xeon).", "Our DFT code, r²SCAN single point with band energies (16 atoms, 120 k-points, bands at 127 k-points): 4 s on one H100 GPU.", "Our DFT code, r²SCAN single point with band energies, 2 runs (16 atoms, 120 k-points): 14 s (bands at 20 k-points) and 31 s (bands at 18 k-points) on 16 vCPUs.", "Our DFT code, r²SCAN single point with band energies (16 atoms, 54 k-points, bands at 4 k-points): 40 s on 4 vCPUs (Intel Xeon).", "Our DFT code, HSE06 single point with band energies, 2 runs (16 atoms, 36 k-points): 3.4 min (bands at 4 k-points) and 12 min (bands at 3 k-points) on 16 vCPUs (AMD EPYC).", "Our DFT code, HSE06 single point (16 atoms, 36 k-points): 9.7 min on 16 vCPUs (Intel Xeon).", "Our DFT code, r²SCAN DFPT permittivity and Born charges with their ground state (16 atoms, 3×3×3 k-mesh): 6.3 min on 16 vCPUs (AMD EPYC).", "Our DFT code, r²SCAN DFPT Γ-point phonons with their ground state (16 atoms, 3×3×3 k-mesh): 76 min on 16 vCPUs (AMD EPYC).", "pydefect, finite-size charge corrections, 15 runs: 2 to 3 s each on 4 vCPUs (AMD EPYC), summing to 32 s.", "Its runs, timed or not, include those on the perfect crystal, and any on an element, but not those behind its hull of competing phases."]}}